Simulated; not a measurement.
{"formula": "Hf3NbC4", "space_group": "Cmmm", "property": "optical response and colour of a metal", "method": {"name": "r²SCAN", "program": "dft", "known_error": "In our tests on 21 metals, its reflectance near 633 nm missed the measured one by 4 percentage points in the median, but by 19 to 28 in copper, TiN and AuAl₂, and in an earlier test by 38 in VN."}, "notes": ["The spectrum is that of independent particles, without local fields or spin–orbit coupling. The free electrons' damping isn't calculated, but taken as 0.1 eV. The transitions between bands are smeared by 0.1 eV, and their lifetimes, which would smooth peaks and dips, are left out.", "A reflectance is a flat surface's at normal incidence, and the colour is that of its mirror reflection in daylight. They and ε are means over polarisations. The film is free-standing and has that mean ε, and the sunlight is AM1.5G. The sphere is far smaller than the wavelength, and a value for a range is a mean over photon energy.", "The lowest plasmon is taken as the first energy at which ε₁ rises through zero with an ε₂ under 2, or under 5 if that zero is sharp. The strongest peak of energy loss can lie far higher. Over 8 eV ε₁ often grazes zero, so the plasmon can be many eV wide, and another zero could have counted. Its energy hasn't been tested against measurement."], "values": {"unscreened_plasma_energy_of_free_electrons_eV": 5.27, "least_unscreened_plasma_energy_over_polarisations_eV": 5.19, "polarisation_of_plasmon_and_onset": "none, as they are those of the mean ε", "lowest_plasmon_eV": 17.23, "interband_onset_eV": null, "reflectance_percent": {"450 nm": 40, "550 nm": 40, "633 nm": 36, "650 nm": 35}, "permittivity_at_633_nm": {"ε1": 9.5, "ε2": 9.6}, "interband_ε2": {"0.5 eV": 8.6, "0.75 eV": 8.0, "1 eV": 7.0, "1.25 eV": 6.4, "1.5 eV": 6.3, "2 eV": 9.7, "3 eV": 12, "5 eV": 10}, "colour_CIELAB": {"L*": 69, "a*": -3, "b*": -1, "C*": 3}, "sunlight_absorbed_by_an_opaque_piece_percent": 53, "daylight_through_a_10_nm_film_percent": 34, "width_of_hyperbolic_range_eV": 0.0, "absorption_of_a_small_sphere_in_water_um2_per_um3": {"400 to 700 nm": 11, "700 to 1350 nm": 11}, "mean_interband_ε2_from_800_to_2500_nm": 7.2}, "structure": {"cell": {"a": 6.51, "b": 9.177, "c": 3.25}, "sites": [["Hf", "2a", 0, 0, 0], ["Hf", "4f", 0.25, 0.25, 0.5], ["Nb", "2b", 0.5, 0, 0], ["C", "4h", 0.255, 0, 0.5], ["C", "4i", 0, 0.2529, 0]], "relaxed_in": "r²SCAN", "starting_structure": "a calculated one from the Alexandria database"}, "ground_state": {"method": "r²SCAN", "program": "dft", "energy_above_hull_meV_per_atom": 1, "magnetic_order": "none"}, "notes_on_the_results": {"notes": ["The free electrons' plasma energy is 5.27 eV (5.2 along a, 5.4 along b and 5.2 along c). The mean ε₁ first rises through zero at 1.36 eV, but with an ε₂ of 7.4 that is too damped to count as a plasmon. The lowest zero that is sharp, or has little loss, is the plasmon at 17.23 eV.", "Up to 8 eV, the mean ε₂ of the transitions between bands has local peaks of 13 at 3.4 eV and 13 at 4.6 eV. It is already over 1 at 0.3 eV, the lowest energy that is looked at, so no onset is given. A clear window, in which it stays under 1 just above the plasmon, is looked for only where the plasmon lies under 5 eV.", "At 633 nm, depending on the polarisation, it reflects 35% along a, 37% along b and 36% along c, a contrast of 2 points.", "Between 0.5 and 5 eV, a small sphere of it in water absorbs with its most prominent peak at 1.28 eV, where its cross-section for each volume is 17 μm² per μm³ and ε is −2.6 + 7.4i for the polarisation that absorbs most. By 5 eV that cross-section has risen further, to 40. The sphere's plasmon needs ε₁ near −3.5 and a small ε₂.", "From 6.44 eV to 7.74 eV, ε₁ is negative for one polarisation and positive for another. But to count as hyperbolic it has to be larger in size than ε₂ in both, and no such range is 0.05 eV wide. Within that stretch it comes nearest at 6.64 eV, where ε is 0.31 + 7.7i along a, 0.61 + 8.2i along b and −0.71 + 8.4i along c."]}, "run_times": {"this_property": ["r²SCAN single point with independent-particle optics (8 atoms, 600 k-points, 52 empty bands): 48 min on 4 vCPUs (AMD EPYC)."]}}